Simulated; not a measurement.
{"formula": "Na3MoO4Cl", "space_group": "P4/nmm", "property": "relaxed structure and ground state", "method": {"name": "rev-vdW-DF2", "program": "VASP 6.6.1", "in_general": "The crystal is relaxed with density functional theory in VASP, a plane-wave PAW code, using rev-vdW-DF2, a nonlocal van der Waals functional, with spin. DFT starts from a learned potential's guess (PET-MAD or PET-OMat) where that lies near the starting structure, and from the starting structure too where the guess goes far. A few collinear magnetic orders are tried wherever a moment survives, and the relaxation keeps the starting symmetry unless such an order lowers it. All this is at 0 K, for perfectly ordered crystals, without zero-point energy, spin–orbit coupling or a Hubbard U. VASP gives the energies, forces and stresses, and our own optimiser moves the atoms and the cell, with the stress corrected for the finite cutoff."}, "structure": {"origin_choice": 2, "cell": {"a": 7.499, "c": 5.329}, "sites": [["Na", "2c", 0.25, 0.25, 0.359], ["Na", "4d", 0, 0, 0], ["Mo", "2b", 0.75, 0.25, 0.5], ["O", "8i", 0.25, 0.5602, 0.2989], ["Cl", "2c", 0.25, 0.25, 0.8428]], "relaxed_in": "rev-vdW-DF2", "starting_structure": "a measured one from the Crystallography Open Database", "before_relaxation": {"space_group": "P4/nmm", "origin_choice": 2, "cell": {"a": 7.494, "c": 5.341}, "sites": [["Na", "2c", 0.25, 0.25, 0.3642], ["Na", "4d", 0, 0, 0], ["Mo", "2b", 0.75, 0.25, 0.5], ["O", "8i", 0.25, 0.5616, 0.3025], ["Cl", "2c", 0.25, 0.25, 0.8478]]}}, "values": {"volume_Å3_per_atom": 16.65, "density_g_per_cm3": 2.93, "formation_energy_eV_per_atom": -2.142, "band_gap_eV": 4.27, "least_direct_gap_eV": 4.3, "magnetic_order": "none"}, "measured": ["Measured at an unlisted temperature: a = 7.494 Å and c = 5.341 Å (Han et al., Journal of Solid State Chemistry, 2016; COD 1561543). The relaxed volume is 0.1% smaller. In the measured cell, the relaxed fractional coordinates put every atom within 0.03 Å of its measured place."], "notes_on_the_results": {"notes": ["Relaxed Na₃MoO₄Cl: space group P4/nmm, 18 atoms in the primitive cell, 16.65 Å³ per atom, 2.93 g/cm³", "Neighbours: Na1 has 4 O at 2.35 Å and 2 Cl at 2.58 and 2.75 Å [NaO₄Cl₂ octahedron, angles 82 to 98°]. Na2 has 4 O at 2.50 Å and 2 Cl at 2.78 Å [NaO₄Cl₂ octahedron, angles 79 to 101°]. Mo has 4 O at 1.78 Å [MoO₄ tetrahedron]. O has 1 Mo at 1.78 Å and 3 Na (1 at 2.35 and 2 at 2.50 Å). Cl has 6 Na (1 at 2.58, 1 at 2.75 and 4 at 2.78 Å). The shortest Na–Na distance is 3.27 Å and Na–Mo 3.76 Å.", "Formation energy: −2.142 eV per atom, from bcc Na (space group Im-3m), bcc Mo (space group Im-3m), O₂ molecules and Cl₂ molecules.", "Magnetism: no moments survive from a start with parallel spins.", "Band gap (rev-vdW-DF2): 4.27 eV, indirect, from Z to Γ. The least direct gap is 4.30 eV, at Γ."]}, "run_times": {"this_calculation": ["VASP, rev-vdW-DF2 single point, 2 runs (18 atoms): 40 s (72 k-points) and 42 s (16 k-points, spin-polarised, light settings) on 32 vCPUs.", "The learned potential PET-OMat, finite-difference Hessian to precondition DFT's relaxation (18 atoms): 9 s on 4 vCPUs (AMD EPYC).", "VASP, rev-vdW-DF2 relaxation (18 atoms, 16 k-points, 3 steps): 2.1 min on 32 vCPUs (AMD EPYC).", "VASP, rev-vdW-DF2 single point with band energies (18 atoms, 45 k-points, bands at 61 k-points): 2.1 min on 32 vCPUs (AMD EPYC).", "Together these used 3.0 vCPU-hours."]}}